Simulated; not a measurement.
{"material": "amorphous SiO₂/largely crystalline HfO₂ with an oxide layer of Ho, at 10.9×10¹⁴ cations/cm²", "family": "thinner and thicker dipole layers between amorphous silica and largely crystalline hafnia", "design": {"dopant": "Ho", "codopant": null, "share": 50, "cations": 12}, "added_cations_1e14_per_cm2": {"Ho": 10.88}, "method": "Learned potentials made this structure. NEP89 quenched the two films, and PET-MAD relaxed them, and then, with every mass set to 25 u, melted the middle of the stack at 5000 K, held it at 3200 K for 4.5 ps, cooled it to 1400 K in 9 ps and then to 100 K, and relaxed it. r²SCAN in our DFT code at 500 eV (PAW, Γ point, dipole correction) then relaxed it for up to 12 steps, towards 0.12 eV/Å. Atoms tagged 0 stayed where the potentials put them, and those tagged 2 moved as one body. The undoped stacks' and crystalline oxides' values were calculated beforehand in our DFT code, with the same PAW files. A threshold shift is the vacuum step of a blank, which is the same stack with a layer of HfO₂, less this stack's. The learned potential is poor for open 4f shells, so it melted Y in place of Ho, and only the DFT relaxation tells the two apart. There Ho is trivalent, with its 4f electrons held in the core, so their levels are left out of the gap. The blank's layer has as many cations as this one. What HSE06 adds to the blank is taken from a blank with eight. No cell was tested for whether bonds still join the silica to the hafnia.", "check_against_measurements": "At this dose the method failed its check. With La, Al and Y, mean shifts from the blank were 0.37 V off, where predicting no shift gives 0.29, though the three came out in the measured order. From the stack with no layer, which wasn't the check's zero, they were 0.20 V off. The measured values were interpolated or scaled from other doses, and the other elements and quantities are unchecked at this one. No measured shift was compared for Ho.", "limits": "There is no silicon channel, gate metal or fixed charge, and the layer was put at the interface by hand. The potentials have no explicit long-range electrostatics. PET-MAD's energies favour large dipoles more than r²SCAN's do, so it probably exaggerates differences between layers. The slab's free faces can set its gap. The melt's height is fixed by an assumed volume for each oxide, which the added thickness mostly repeats.", "note": "This is one small glass. Its step scatters from glass to glass by 0.6 to 1.2 V, depending on the layer, so only the mean of many is a prediction. A state's shares are as our DFT code divides it among the atoms, and another division would give other shares.", "caution": "Some of these results are doubtful; see the notes after them.", "zero_of_the_shifts": "The blank only adds HfO₂ to HfO₂, which should shift nothing, yet its vacuum step lies 0.41 ± 0.05 V from that of the stack with no layer, for an unknown cause. So the zero of these shifts is unsure by about that much, and those from the blank were mostly more negative than the measured ones.", "threshold_shift_of_all_cells_V": {"mean": -0.715, "standard_error": 0.075, "cells": 128, "mean_from_the_stack_with_no_layer": -0.305}, "r2SCAN": {"vacuum_step_hafnia_less_silica_eV": -1.617, "slab_gap_eV": 4.114, "highest_filled_state_shares": {"Si": 0.0, "O": 0.95, "Hf": 0.02, "Ho": 0.02}, "lowest_empty_state_shares": {"Si": 0.0, "O": 0.49, "Hf": 0.48, "Ho": 0.03}, "threshold_shift_V": -0.296, "largest_force_left_eV_per_angstrom": 0.083, "dopants": {"Ho": {"effective_coordination_number": 4.96, "oxygen_bond_angstrom": 2.236, "share_of_its_oxygens_on_Si": 0.36, "share_of_its_oxygens_on_Hf": 0.59}}, "Si_O_Si_bridges": 41, "oxygens_on_one_Si": 14, "O_O_bonds": 0}, "structure_from_the_learned_potentials": {"cell_angstrom": [10.5, 10.5, 31.0], "elements": "Si O Si O O O O O O Si O O O O Si Si O Si O Si O O O O Si O Si Si O O Si O O Si Si Si O O O Si O Si O O O Si Si Si Si O O O O O O O O O O O Si Si O O Si O O Si O O O O O O O Hf Hf O O Hf O O O Hf O O Hf O Hf O O Hf O Hf O O Hf Hf O O Hf O O Hf O O O O Hf Hf Hf O O O O O Hf O Hf O O O O O O O O Hf Hf O O O Hf Hf Hf O O O O O O Hf Hf O O O O Ho O O O O O O O Ho Ho Ho Ho O O O O O Ho O Ho O Ho Ho Ho O Ho Ho", "tags": "000101000011010100011110011110011111011001010010000110010001110111100011112121111121212121212111112212112121222211122122222112111221221212221222111111111111111111111111111111", "positions_angstrom": [[9.522, 5.212, 6.645], [1.116, 10.161, 7.856], [8.882, 2.516, 6.638], [5.983, 8.338, 12.704], [2.77, 6.05, 5.813], [2.703, 10.272, 14.782], [8.828, 3.955, 5.861], [6.67, 3.954, 9.211], [2.35, 8.626, 5.931], [1.227, 9.735, 6.266], [2.712, 7.088, 12.342], [9.739, 4.41, 17.032], [7.623, 1.512, 6.371], [4.634, 8.27, 10.331], [9.323, 7.994, 6.585], [3.378, 4.459, 9.389], [2.025, 3.406, 5.55], [4.542, 7.228, 9.096], [2.175, 1.933, 7.601], [3.007, 0.349, 11.438], [6.146, 2.204, 11.142], [0.507, 1.679, 9.654], [2.581, 1.62, 12.293], [5.944, 7.46, 8.277], [6.15, 8.318, 6.897], [4.533, 10.385, 11.779], [9.681, 6.536, 12.201], [10.13, 7.861, 9.681], [2.795, 0.449, 9.815], [8.635, 5.38, 8.013], [1.447, 2.0, 6.144], [6.889, 9.731, 10.697], [8.235, 3.664, 13.312], [7.292, 8.362, 16.696], [9.812, 3.684, 13.255], [9.853, 2.314, 10.611], [1.71, 0.561, 5.423], [4.236, 3.115, 9.62], [8.352, 6.928, 12.979], [3.375, 7.465, 6.381], [9.518, 6.581, 5.803], [9.801, 9.923, 17.323], [7.717, 8.217, 6.477], [4.362, 5.751, 9.71], [3.365, 7.484, 8.006], [2.111, 4.739, 6.526], [1.662, 8.066, 11.651], [8.258, 4.146, 8.988], [6.875, 0.624, 7.537], [3.033, 4.495, 7.822], [9.944, 7.774, 8.091], [9.857, 1.006, 17.247], [10.386, 2.515, 12.176], [5.924, 9.937, 6.99], [8.842, 2.826, 8.236], [9.423, 9.208, 10.251], [4.935, 7.755, 5.926], [0.576, 4.932, 7.025], [10.242, 9.147, 5.896], [1.212, 7.897, 10.1], [8.237, 10.279, 9.995], [5.772, 2.661, 9.681], [5.98, 1.523, 8.53], [9.517, 6.626, 10.569], [5.519, 9.142, 11.393], [9.163, 3.801, 10.342], [7.244, 7.72, 15.228], [1.67, 0.915, 8.753], [10.326, 1.927, 6.266], [8.086, 10.448, 8.383], [2.183, 4.487, 10.434], [1.997, 9.623, 11.962], [8.102, 3.354, 21.351], [1.381, 2.918, 17.506], [1.412, 4.677, 25.573], [3.164, 1.758, 21.399], [8.417, 6.122, 24.042], [4.971, 0.864, 21.958], [6.542, 0.309, 19.812], [1.572, 5.153, 20.09], [7.354, 5.926, 20.277], [0.08, 3.785, 20.07], [6.66, 2.286, 23.567], [9.833, 2.556, 21.5], [1.405, 2.234, 25.51], [1.733, 6.129, 21.827], [3.16, 3.529, 25.149], [3.531, 6.258, 19.839], [6.662, 3.536, 25.153], [3.25, 0.831, 19.701], [4.915, 9.928, 25.569], [10.004, 2.724, 18.226], [10.158, 7.529, 23.552], [3.255, 7.565, 21.418], [8.441, 0.74, 21.944], [1.789, 8.695, 20.535], [8.591, 7.297, 19.675], [6.537, 9.825, 21.537], [6.665, 10.256, 23.756], [8.417, 9.934, 25.567], [7.089, 2.269, 20.065], [3.165, 5.0, 23.757], [2.478, 4.174, 14.534], [5.449, 5.356, 20.257], [10.161, 10.255, 23.745], [1.848, 5.691, 18.094], [3.159, 2.279, 23.561], [8.702, 1.152, 10.726], [4.915, 0.871, 24.047], [10.164, 8.783, 25.135], [1.412, 0.868, 24.034], [10.153, 2.283, 23.555], [9.74, 1.372, 19.899], [8.229, 8.692, 21.062], [4.968, 8.756, 20.875], [8.413, 2.241, 25.519], [4.915, 6.119, 24.046], [4.86, 2.249, 14.649], [3.166, 8.782, 25.139], [6.675, 7.534, 23.56], [3.168, 7.528, 23.556], [3.166, 10.252, 23.748], [4.909, 4.68, 25.577], [5.598, 5.748, 18.24], [3.335, 8.214, 17.824], [1.414, 7.486, 25.505], [2.762, 3.472, 20.428], [4.484, 4.154, 15.064], [1.18, 4.608, 16.133], [8.424, 7.49, 25.517], [6.664, 5.007, 23.763], [9.768, 9.195, 18.842], [8.412, 0.875, 24.041], [1.414, 6.114, 24.038], [3.886, 6.309, 17.364], [4.907, 2.237, 25.523], [0.616, 9.188, 16.733], [4.92, 7.487, 25.515], [8.414, 4.684, 25.574], [10.163, 5.001, 23.753], [4.837, 6.175, 21.966], [6.67, 8.784, 25.145], [10.16, 3.53, 25.145], [1.415, 9.928, 25.56], [10.417, 5.143, 12.7], [7.902, 7.236, 17.742], [4.482, 6.379, 15.488], [7.54, 4.921, 17.189], [1.239, 6.537, 15.719], [3.641, 4.263, 16.924], [6.497, 4.607, 15.404], [7.869, 3.033, 18.423], [8.485, 9.471, 16.468], [0.287, 7.736, 12.574], [6.836, 0.346, 14.087], [8.222, 9.266, 13.839], [1.217, 1.247, 13.928], [2.705, 4.932, 12.443], [4.614, 9.83, 18.732], [4.831, 4.764, 13.12], [10.304, 10.037, 14.089], [0.112, 3.272, 14.611], [5.927, 9.092, 17.069], [10.396, 6.583, 19.725], [6.234, 6.4, 13.777], [1.269, 1.096, 21.873], [10.247, 9.931, 21.0], [5.43, 3.338, 19.992], [1.258, 7.906, 18.412], [3.396, 2.536, 18.259], [4.823, 0.175, 15.303], [4.451, 0.963, 17.279], [1.362, 8.541, 14.736], [6.538, 2.335, 13.178]]}, "structure_after_r2SCAN": {"cell_angstrom": [10.5, 10.5, 31.0], "elements": "Si O Si O O O O O O Si O O O O Si Si O Si O Si O O O O Si O Si Si O O Si O O Si Si Si O O O Si O Si O O O Si Si Si Si O O O O O O O O O O O Si Si O O Si O O Si O O O O O O O Hf Hf O O Hf O O O Hf O O Hf O Hf O O Hf O Hf O O Hf Hf O O Hf O O Hf O O O O Hf Hf Hf O O O O O Hf O Hf O O O O O O O O Hf Hf O O O Hf Hf Hf O O O O O O Hf Hf O O O O Ho O O O O O O O Ho Ho Ho Ho O O O O O Ho O Ho O Ho Ho Ho O Ho Ho", "tags": "000101000011010100011110011110011111011001010010000110010001110111100011112121111121212121212111112212112121222211122122222112111221221212221222111111111111111111111111111111", "positions_angstrom": [[9.522, 5.212, 6.645], [1.116, 10.161, 7.856], [8.882, 2.516, 6.638], [5.937, 8.35, 12.644], [2.77, 6.05, 5.813], [2.612, 10.392, 14.682], [8.828, 3.955, 5.861], [6.67, 3.954, 9.211], [2.35, 8.626, 5.931], [1.227, 9.735, 6.266], [2.703, 7.163, 12.27], [9.634, 4.579, 16.822], [7.623, 1.512, 6.371], [4.606, 8.331, 10.28], [9.323, 7.994, 6.585], [3.365, 4.465, 9.386], [2.025, 3.406, 5.55], [4.542, 7.228, 9.096], [2.175, 1.933, 7.601], [2.959, 0.383, 11.44], [6.128, 2.192, 11.125], [0.506, 1.682, 9.639], [2.51, 1.656, 12.269], [5.944, 7.46, 8.277], [6.15, 8.318, 6.897], [4.476, 10.403, 11.807], [9.655, 6.58, 12.158], [10.108, 7.88, 9.668], [2.792, 0.451, 9.814], [8.635, 5.38, 8.013], [1.447, 2.0, 6.144], [6.857, 9.785, 10.699], [8.179, 3.753, 13.176], [7.162, 8.467, 16.51], [9.754, 3.738, 13.166], [9.85, 2.324, 10.577], [1.71, 0.561, 5.423], [4.228, 3.129, 9.619], [8.322, 6.978, 12.914], [3.375, 7.465, 6.381], [9.518, 6.581, 5.803], [9.696, 10.021, 17.067], [7.717, 8.217, 6.477], [4.343, 5.765, 9.728], [3.365, 7.484, 8.006], [2.111, 4.739, 6.526], [1.636, 8.115, 11.59], [8.258, 4.146, 8.988], [6.875, 0.624, 7.537], [3.033, 4.495, 7.822], [9.944, 7.774, 8.091], [9.789, 1.102, 16.934], [10.362, 2.549, 12.143], [5.924, 9.937, 6.99], [8.842, 2.826, 8.236], [9.381, 9.205, 10.261], [4.935, 7.755, 5.926], [0.576, 4.932, 7.025], [10.242, 9.147, 5.896], [1.194, 7.944, 10.048], [8.219, 10.296, 9.994], [5.76, 2.666, 9.67], [5.98, 1.523, 8.53], [9.511, 6.626, 10.528], [5.475, 9.189, 11.362], [9.175, 3.817, 10.325], [7.151, 7.733, 15.094], [1.67, 0.915, 8.753], [10.326, 1.927, 6.266], [8.086, 10.448, 8.383], [2.142, 4.5, 10.394], [1.936, 9.662, 11.946], [7.898, 3.446, 20.969], [1.276, 3.036, 17.292], [1.224, 4.79, 25.26], [2.968, 1.835, 21.095], [8.229, 6.235, 23.73], [4.788, 0.957, 21.65], [6.365, 0.389, 19.506], [1.417, 5.241, 19.786], [7.211, 6.045, 20.067], [-0.063, 3.859, 19.785], [6.472, 2.399, 23.254], [9.627, 2.656, 21.192], [1.217, 2.346, 25.197], [1.574, 6.208, 21.521], [2.972, 3.642, 24.836], [3.386, 6.339, 19.539], [6.474, 3.649, 24.84], [3.056, 0.903, 19.413], [4.727, 10.04, 25.256], [9.877, 2.826, 17.925], [9.97, 7.642, 23.239], [3.1, 7.647, 21.112], [8.28, 0.866, 21.636], [1.631, 8.786, 20.257], [8.467, 7.399, 19.481], [6.355, 9.937, 21.242], [6.477, 10.369, 23.443], [8.23, 10.047, 25.254], [6.93, 2.35, 19.666], [2.977, 5.113, 23.444], [2.394, 4.171, 14.384], [5.316, 5.442, 19.967], [9.973, 10.368, 23.432], [1.697, 5.825, 17.812], [2.972, 2.392, 23.248], [8.697, 1.169, 10.711], [4.727, 0.983, 23.734], [9.977, 8.896, 24.822], [1.224, 0.98, 23.721], [9.965, 2.396, 23.242], [9.529, 1.482, 19.573], [8.079, 8.831, 20.806], [4.807, 8.846, 20.582], [8.225, 2.354, 25.206], [4.727, 6.231, 23.733], [4.83, 2.309, 14.49], [2.978, 8.894, 24.826], [6.487, 7.647, 23.248], [2.98, 7.64, 23.244], [2.979, 10.365, 23.436], [4.721, 4.792, 25.264], [5.505, 5.902, 17.996], [3.193, 8.328, 17.579], [1.226, 7.599, 25.192], [2.62, 3.553, 20.142], [4.408, 4.203, 14.89], [1.075, 4.739, 15.93], [8.236, 7.603, 25.204], [6.476, 5.119, 23.45], [9.64, 9.326, 18.596], [8.224, 0.987, 23.728], [1.226, 6.226, 23.726], [3.775, 6.424, 17.12], [4.72, 2.349, 25.21], [0.495, 9.244, 16.509], [4.732, 7.6, 25.202], [8.226, 4.797, 25.261], [9.975, 5.113, 23.44], [4.666, 6.258, 21.668], [6.482, 8.897, 24.832], [9.972, 3.643, 24.832], [1.228, 10.04, 25.247], [10.394, 5.19, 12.654], [7.749, 7.38, 17.595], [4.425, 6.448, 15.271], [7.458, 5.078, 16.951], [1.18, 6.632, 15.415], [3.563, 4.378, 16.752], [6.421, 4.65, 15.215], [7.73, 3.146, 18.054], [8.366, 9.56, 16.232], [0.264, 7.773, 12.506], [6.77, 0.361, 13.964], [8.158, 9.294, 13.734], [1.121, 1.348, 13.873], [2.629, 5.031, 12.369], [4.441, 9.934, 18.47], [4.726, 4.843, 12.979], [10.219, 10.131, 13.946], [0.003, 3.323, 14.544], [5.801, 9.224, 16.837], [10.262, 6.667, 19.466], [6.187, 6.413, 13.635], [1.058, 1.203, 21.559], [10.048, 10.073, 20.692], [5.274, 3.431, 19.603], [1.131, 8.009, 18.184], [3.283, 2.641, 18.026], [4.729, 0.259, 15.115], [4.346, 1.077, 17.062], [1.293, 8.676, 14.54], [6.549, 2.35, 13.132]]}, "notes_on_the_results": {"known_limit": "Where our DFT code holds a lanthanide's 4f shell in the core, it uses pslibrary's PAW files with an added f projector. That projector was set by agreement with VASP, so a repeat in VASP isn't wholly independent. "}, "run_times": ["melt and quench of 2 cells with the learned potential PET-MAD, 64 runs (174 atoms): 2,765 to 5,926 s each on 4 vCPUs (AMD EPYC, Intel Xeon).", "r²SCAN relaxation in our DFT code, 128 runs (174 atoms): 174 to 1,104 s each on 16 vCPUs (AMD EPYC, Intel Xeon).", "HSE06 single point in our DFT code, 4 runs (174 atoms): 585 to 1,023 s each on 16 vCPUs (AMD EPYC, Intel Xeon)."]}